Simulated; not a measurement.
{"formula": "ZrS2", "space_group": "P6_3mc", "property": "point defect", "of": {"defect": "Cl on S's site", "site": ["S", "2a", 0, 0, 0.1216]}, "method": {"name": "r²SCAN+rVV10 supercell at one k-point, searched from several starting structures in PBEsol, corrected for its size, and set against HSE06's band edges", "program": "VASP 6.6.1, with our DFT code for the band edges and the permittivity, and pydefect 0.10.1 for the correction"}, "notes": ["The remaining notes are on the crystal's structure and ground state.", "The gap in r²SCAN+rVV10 is typically 20 to 30% too narrow, by our tests."], "caution": "Some of these results are doubtful; see the notes after them.", "structure": {"cell": {"a": 3.677, "c": 11.854}, "sites": [["Zr", "2b", "1/3", "2/3", 0], ["S", "2a", 0, 0, 0.1216], ["S", "2b", "1/3", "2/3", 0.3785]], "relaxed_in": "r²SCAN+rVV10", "starting_structure": "a calculated one from the Open Quantum Materials Database"}, "values": {"host_band_gap_eV": 1.78, "stable_charges": [1, 0], "transition_levels": [{"charges": "+1/0", "above_valence_band_eV": 1.73, "below_conduction_band_eV": 0.05, "kind": "probably a shallow donor"}], "formation_energy_with_fermi_level_at_valence_band_top_eV": {"+1": -1.23, "0": 0.5}, "formation_energy_with_fermi_level_in_mid_gap_eV": -0.34, "growth_for_these_energies": {"favours_the_defect": "most", "chemical_potentials_from_elements_at_0_K_eV": {"Cl": -1.99, "S": -1.27}, "in_equilibrium_with": ["solid ZrCl₄ from the Materials Project", "solid Zr₅S₈ (structure by analogy)"]}, "unpaired_electrons": {"+1": 0, "0": 1}}, "ground_state": {"method": "r²SCAN+rVV10", "program": "our DFT code", "energy_above_hull_meV_per_atom": 0, "magnetic_order": "none"}, "notes_on_the_results": {"notes": ["Charges from +1 to −1 were calculated, in a supercell of 54 atoms whose images lie 11.0 Å apart. There, at one mean-value k-point, away from Γ, VASP relaxed ten defect structures with PBEsol, and then, with r²SCAN+rVV10, the best at each charge that the defect held. A relaxation stops, often at its first step in the second functional, once it is predicted to gain under 4 meV more in the first or 8 meV in the second, and that gain is counted. One that runs out of steps may have up to 50 meV left. The size correction (after Kumagai and Oba) uses a static permittivity of 5 to 43 by axis. Of two sites it is on the one that is lowest at a charge of +1, by 0.02 eV in PBEsol. Its other charges were started only there, and on another site its levels may differ.", "Aligned by the mean electrostatic potential, HSE06's valence-band top lies 0.31 eV below r²SCAN+rVV10's, and its conduction-band bottom 0.19 eV above r²SCAN+rVV10's, whose gap is 1.29 eV with the supercell's settings. Unless it is said below, a deep level stays put while those edges move, so its depth changes by that edge's shift.", "At a charge of 0 the electron has a wide orbital made of the band's own states, so that electron's energy is counted from the conduction-band bottom, and moves with it from r²SCAN to HSE06.", "At a charge of +1, it has 3 Zr at 2.72 Å, where S had 3 Zr at 2.57 Å. At a charge of 0, with one unpaired electron, it has 3 Zr at 2.72 Å, where S had 3 Zr at 2.57 Å.", "At a charge of −1 the extra electrons spread widely from each of the search's usual starting structures that settled in PBEsol, whose conduction band lies too low. So three distorted starting structures were relaxed again at a k-point where that band lies 0.20 eV higher. None gave a settled structure with those electrons localised in the gap. A DX centre isn't ruled out.", "Cl₂ is taken as no richer than at 1000 K and 1 bar, and all else is at 0 K. With the Fermi level less than 1.23 eV above the valence-band top its energy is below zero, so it would form until it had pushed the Fermi level back.", "The level (+1/0) is probably shallow, since nearly all of its depth is the correction for the cell's size. Only the nearest neighbours are listed, so longer bonds may be left out."], "on_the_method": {"known_error": "Twenty donors' levels were 0.15 eV from measured ones on average, but the seven deeper than 0.1 eV were 0.4 off and the worst 1.4; formation energies were 0.5 eV off for Schottky and Frenkel pairs, nearly all in halides, and a like calculation of neutral oxygen vacancies was 0.8 eV off."}}, "run_times": {"this_property": ["Our DFT code, r²SCAN single point, 2 runs (6 atoms): 6 s (72 k-points) and 8 s (400 k-points) on 4 vCPUs (AMD EPYC).", "Our DFT code, r²SCAN single point with band energies, 4 runs (6 atoms): from 6 s (72 k-points, bands at 24 k-points) to 9 s (72 k-points, bands at 64 k-points) on 4 vCPUs (AMD EPYC), summing to 30 s.", "Our DFT code, HSE06 single point with band energies (6 atoms, 192 k-points, bands at 1 k-point): 22 s on 16 vCPUs (AMD EPYC).", "Our DFT code, r²SCAN DFPT Γ-point phonons, permittivity and Born charges with their ground state (6 atoms, 192 k-points, 576-point k-mesh for the density and further k-points of its own for the field's response): 22 s on 16 vCPUs (AMD EPYC).", "pydefect, finite-size charge corrections, 10 runs: 2 to 3 s each on 4 vCPUs (AMD EPYC), summing to 29 s.", "Its runs, timed or not, include those on the perfect crystal, and any on an element, but not those behind its hull of competing phases."]}}